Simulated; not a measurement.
{"formula": "ScAlTe3", "space_group": "Ama2", "property": "second-order optical susceptibility", "method": {"name": "r²SCAN perturbation theory to third order, for the electrons at low frequency with the ions held, on the structure from r²SCAN+rVV10", "program": "The DFT code, with our own scripts for the figures over directions", "known_error": "In our tests on CdTe, ZnGeP₂, GaAs and ZnO, whose gaps in r²SCAN are under 1.5 eV, the largest entries were 1.2, 1.2, 1.35 and 3.2 times those measured with infrared light (ZnO's by Zu et al., arXiv:2304.14532), and a smaller entry was far rougher."}, "notes": ["The response has local fields but no excitons, and keeps r²SCAN's own gap, which is about 1.0 eV on its k-mesh, though a mesh can miss the band edges.", "d is half of χ⁽²⁾, in Voigt's notation with x, y and z along a, b and c. Symmetry, and Kleinman's at low frequency, gives the entries that aren't listed, and all change sign in the inverted crystal.", "A powder's d is Kurtz and Perry's root mean square over orientations, which ignores phase matching. The largest d is a size, without its sign.", "The values leave out spin–orbit coupling.", "The remaining notes are on the crystal's structure and ground state.", "Without spin–orbit coupling, a narrow gap in r²SCAN+rVV10 of a compound of Sb, Te, Hg or Tl can be too wide as well as too narrow.", "With spin–orbit coupling a gap in r²SCAN+rVV10 is usually too narrow, so it needn't be nearer the real one than the gap without."], "caution": "The crystal's structure or ground state is in some doubt; see the notes after the results.", "values": {"powder_d_pm_per_V": 15.2, "largest_d_with_pump_and_harmonic_polarised_alike_pm_per_V": 30.2, "light_polarised_for_that_d": "along c", "d_pm_per_V": {"d33": -30.2, "d31": 17.8, "d32": -0.12}, "refractive_indices_for_light_polarised": {"along a": 2.963, "along b": 2.38, "along c": 2.959}, "miller_ratio_pm_per_V": 0.05}, "structure": {"cell": {"a": 4.152, "b": 23.335, "c": 6.892}, "sites": [["Sc", "4b", 0.25, 0.1709, 0], ["Al", "4b", 0.25, 0.3725, 0.0813], ["Te", "4b", 0.25, 0.0732, 0.7312], ["Te", "4b", 0.25, 0.2722, 0.2595], ["Te", "4b", 0.25, 0.3878, 0.7106]], "relaxed_in": "r²SCAN+rVV10", "starting_structure": "a calculated one from the Alexandria database"}, "ground_state": {"method": "r²SCAN+rVV10", "program": "dft", "energy_above_hull_meV_per_atom": 18, "magnetic_order": "none"}, "notes_on_the_results": {"notes": ["Miller's ratio is the powder's d over the cube of the mean linear susceptibility. The run bounds its own numerical error at 0.13 pm/V in an entry of d.", "The remaining notes are on the crystal's structure and ground state.", "In a separate calculation of its elastic constants at 0 K, a strain lowered the structure's energy, so it came out mechanically unstable. These values are for it undistorted."]}, "run_times": {"this_property": ["r²SCAN DFPT Raman tensors and χ⁽²⁾ with their ground state (10 atoms, 36 k-points, 1,125-point k-mesh for the density and further k-points of its own for the field's response): 21 min on 16 vCPUs (Intel Xeon)."]}}